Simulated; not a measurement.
{"formula": "Ta5Pt3", "space_group": "Cmmm", "property": "plasma frequency and Fermi velocity", "method": {"name": "r²SCAN", "program": "The DFT code and BoltzTraP2 26.3.1", "known_error": "In our tests on 28 metals, its plasma frequencies missed the measured ones by 13% in the median and were mostly too high, most of all in the magnets Fe and FeSn, at 1.7 and 2.6 times the measured."}, "notes": ["BoltzTraP2 interpolated the bands from 4852 irreducible k-points. The sums over the Fermi surface are at 300 K, without spin–orbit coupling. The plasma frequency is Drude's, unscreened. All electrons are taken to have one mean free path λ, which isn't calculated. Correlations that make electrons heavier are left out."], "values": {"plasma_frequency_eV": 4.16, "rms_fermi_velocity_1e5_m_per_s": 3.89, "resistivity_times_mean_free_path_1e-16_ohm_m2": 12.2, "lowest_plasma_frequency_eV": 3.25, "highest_plasma_frequency_eV": 4.61, "resistivity_times_mean_free_path_along_best_axis_1e-16_ohm_m2": 10.0, "resistivity_times_mean_free_path_along_worst_axis_1e-16_ohm_m2": 18.1}, "structure": {"cell": {"a": 7.716, "b": 8.424, "c": 4.121}, "sites": [["Ta", "2a", 0, 0, 0], ["Ta", "4e", 0.25, 0.25, 0], ["Ta", "4j", 0, 0.2706, 0.5], ["Pt", "2b", 0.5, 0, 0], ["Pt", "4h", 0.2429, 0, 0.5]], "relaxed_in": "r²SCAN", "starting_structure": "a calculated one from the Alexandria database"}, "ground_state": {"method": "r²SCAN", "program": "dft", "energy_above_hull_meV_per_atom": 80, "magnetic_order": "none"}, "notes_on_the_results": {"notes": ["The plasma frequency is 4.61 eV along c, 4.47 along a and 3.25 along b, with a root mean square of 4.16. On their own k-mesh, these sums have 0.73 states per eV and atom at the Fermi level.", "The resistivity times λ is 10.0 × 10⁻¹⁶ Ω m² along c, 11.1 along a and 18.1 along b, with a harmonic mean of 12.2."]}, "run_times": {"this_property": ["r²SCAN single point with band energies (8 atoms, 336 k-points, bands at 97 k-points): 19 s on 4 vCPUs (AMD EPYC).", "r²SCAN single point with band energies, 12 runs (8 atoms, 336 k-points): from 10 s (bands at 258 k-points) to 22 s (bands at 1,213 k-points) on 16 vCPUs (AMD EPYC), summing to 3.2 min.", "BoltzTraP2, band interpolation and Boltzmann transport, 4 runs (8 atoms, 8 bands): from 4 s (97 irreducible k-points) to 17 s (1,782 irreducible k-points) on 4 vCPUs (Intel Xeon), summing to 31 s.", "BoltzTraP2, band interpolation and Boltzmann transport (8 atoms, 8 bands, 4,852 irreducible k-points): 1.9 min on 32 vCPUs (AMD EPYC).", "Together these used 1.9 vCPU-hours."]}}